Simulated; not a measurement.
{"formula": "Gd3OSF5", "space_group": "Pm", "property": "orbital make-up of the electronic states", "method": {"name": "r²SCAN, with Löwdin's projections of the states", "program": "our DFT code", "known_error": "In our tests on 61 crystals, our DFT code and VASP agreed within 0.05 eV on a centre and 1 point on a share nine times in ten, but another choice of orbitals often changes a share by 10 to 60% of itself, and typically moves a centre by 0.1 eV, or by 0.3 for an early metal's d and 0.7 for a metal's p."}, "notes": ["Our DFT code projects the states on free atoms' orbitals, made orthogonal by Löwdin's method, and our own script averages over energy, so counts and shares are approximate.", "A shell's centre is the mean energy of the middle 80% of its filled states, over all its element's atoms, and its marks are the means around their 10% and 90% points. Its count includes its share of the bonds, so a formally empty shell has one too.", "What a shell has below the lowest energy that is counted, as in the 2s bands of N, O and F, is left out, so its count can be short.", "r²SCAN puts Gd's filled 4f states about 3 eV too high, and its empty ones too low.", "Energies are from the valence-band top, and states are counted down to −12 eV. A shell may have gaps between its marks, so its centre is a mean and needn't be a level. Weight in a distant band can pull a mark far out, and the centre too.", "The shares of the highest filled and the lowest empty state are means over any states that are degenerate with them. Those within 0.3 eV can differ, since a flatter band nearby can outweigh that state.", "The rest of the states lies in shells that aren't named, such as most elements' outer s, or in no orbital, as between the atoms. Most metals' empty p shells aren't projected on, so their neighbours' counts and shares take in part of that weight.", "The d shell of Gd is wide enough to take in part of the neighbours' states, so its weight in the filled states can be too high.", "These states are calculated without spin–orbit coupling, which would split Gd 4f.", "The remaining notes are on the crystal's structure and ground state.", "The gap of a halide in r²SCAN is typically 25 to 35% too narrow, by our tests.", "r²SCAN can choose the wrong magnetic order, or give one to a crystal that really has none."], "caution": "The crystal's structure or ground state is in some doubt; see the notes after the results.", "values": {"filled_shells": {"Gd 5d": {"electrons_per_atom": 1.2, "centre_eV": -3.78, "lower_mark_eV": -7.3, "upper_mark_eV": -0.7}, "Gd 4f": {"electrons_per_atom": 7.1, "centre_eV": -3.18, "lower_mark_eV": -3.8, "upper_mark_eV": -2.9}, "O 2p": {"electrons_per_atom": 4.9, "centre_eV": -1.64, "lower_mark_eV": -3.2, "upper_mark_eV": -0.5}, "S 3p": {"electrons_per_atom": 4.8, "centre_eV": -0.86, "lower_mark_eV": -2.6, "upper_mark_eV": -0.2}, "F 2p": {"electrons_per_atom": 5.5, "centre_eV": -4.58, "lower_mark_eV": -5.8, "upper_mark_eV": -3.3}}, "shares_within_0.3_eV_of_the_valence_band_top_percent": {"S 3p": 64, "O 2p": 17, "Gd 5d": 8, "F 2p": 5, "Gd 4f": 2, "the rest": 3}, "shares_within_0.3_eV_of_the_conduction_band_bottom_percent": {"Gd 4f": 96, "Gd 5d": 2, "F 2p": 1, "the rest": 1}, "shares_of_the_highest_filled_state_percent": {"S 3p": 74, "Gd 5d": 10, "O 2p": 9, "F 2p": 4, "Gd 4f": 2, "the rest": 1}, "shares_of_the_lowest_empty_state_percent": {"Gd 4f": 97, "Gd 5d": 1, "the rest": 1}}, "structure": {"cell": {"a": 9.454, "b": 3.724, "c": 9.509, "beta": 119.56}, "sites": [["Gd", "1a", 0, 0, 0], ["Gd", "1a", 0.1671, 0, 0.6868], ["Gd", "1a", 0.4516, 0, 0.1384], ["Gd", "1b", 0.2725, 0.5, 0.3755], ["Gd", "1b", 0.5725, 0.5, 0.868], ["Gd", "1b", 0.7455, 0.5, 0.5573], ["O", "1a", 0.251, 0, 0.2196], ["O", "1a", 0.4321, 0, 0.8842], ["S", "1a", 0.539, 0, 0.6039], ["S", "1b", 0.1952, 0.5, 0.9337], ["F", "1a", 0.1429, 0, 0.4336], ["F", "1a", 0.7102, 0, 0.3917], ["F", "1a", 0.7551, 0, 0.9977], ["F", "1a", 0.9152, 0, 0.7054], ["F", "1b", 0.0123, 0.5, 0.1534], ["F", "1b", 0.2983, 0.5, 0.6458], ["F", "1b", 0.4906, 0.5, 0.3184], ["F", "1b", 0.5969, 0.5, 0.1224], ["F", "1b", 0.8235, 0.5, 0.8397], ["F", "1b", 0.9892, 0.5, 0.5559]], "relaxed_in": "r²SCAN", "starting_structure": "a calculated one from the Materials Project"}, "ground_state": {"method": "r²SCAN", "program": "our DFT code", "energy_above_hull_meV_per_atom": 1, "magnetic_order": "antiferromagnetic", "kind_of_order_is_decided_in_this_method": false}, "notes_on_the_results": {"notes": ["The remaining notes are on the crystal's structure and ground state.", "The magnetic order is undecided, since the lowest states are too close to rank with confidence.", "The gap depends on the order: in r²SCAN and on the same k-points, another state, with a net moment of 7.0 μB per formula unit, has a gap that is 0.07 eV narrower."]}, "run_times": {"this_property": ["Our DFT code, r²SCAN single point with density of states (40 atoms, 36 k-points, 392-point k-mesh for the density of states, spin-polarised): 8.6 min on 16 vCPUs (AMD EPYC)."]}}